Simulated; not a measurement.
{"material": "amorphous Sn₄₅Al₂₈In₂₇ oxide", "nominal_atomic_percent": {"Al": 10.28, "In": 9.91, "O": 63.3, "Sn": 16.51}, "how_its_cells_were_made": "The learned potential PET-MAD-S 1.6 cooled 6 melts of about 99 atoms (starting temperature 3700 to 4100 K) at 81 to 90 K/ps, with its pressure corrected to DFT's, to 45% of their starting temperature, and then to 300 K in a few ps. VASP, in r²SCAN+rVV10 without spin, then relaxed each glass's atoms and volume at 0 K. Springs kept the hot anions from pairing. So fast a quench leaves more disorder than a real glass has, and the composition may really crystallise or unmix.", "cell": "Number 3 of 6. One cell's values scatter about the glass's.", "atoms_in_the_cell": {"Al": 10, "In": 10, "O": 62, "Sn": 16}, "structure": {"method": "A learned potential's quench, last relaxed in r²SCAN+rVV10 by our DFT code.", "cubic_cell_side_angstrom": 10.745, "positions_angstrom": {"Al": [[1.97, 5.89, 10.34], [7.31, 1.39, 10.67], [4.39, 1.51, 1.42], [5.17, 5.94, 4.31], [0.31, 8.61, 10.68], [8.92, 4.76, 2.68], [3.12, 2.08, 8.18], [0.75, 3.91, 7.0], [1.61, 2.53, 4.34], [1.95, 10.74, 0.21]], "In": [[2.68, 4.55, 2.49], [3.67, 5.15, 6.81], [5.88, 3.02, 8.07], [6.39, 8.83, 3.26], [10.71, 1.34, 9.14], [4.72, 8.18, 6.67], [1.65, 7.09, 5.28], [10.07, 6.85, 8.37], [4.71, 2.46, 4.7], [4.79, 10.45, 9.3]], "O": [[4.48, 0.5, 5.6], [4.0, 3.14, 7.06], [8.43, 8.78, 3.8], [3.95, 1.06, 3.07], [3.66, 0.27, 0.38], [7.41, 4.33, 7.3], [5.66, 5.23, 10.58], [10.46, 7.58, 4.6], [0.9, 7.81, 7.3], [7.33, 2.76, 9.55], [2.98, 5.63, 8.94], [4.26, 8.94, 3.08], [0.95, 9.93, 9.6], [6.45, 10.54, 10.58], [8.6, 5.74, 9.61], [8.74, 0.28, 9.51], [10.29, 5.24, 1.8], [8.67, 5.19, 4.46], [5.52, 4.56, 5.33], [0.41, 2.94, 5.56], [8.65, 2.32, 4.89], [8.46, 10.64, 6.24], [7.35, 8.1, 1.42], [2.82, 9.05, 5.94], [2.04, 6.46, 3.17], [2.91, 0.34, 8.19], [1.69, 5.23, 6.29], [6.75, 0.22, 3.74], [3.78, 8.62, 8.62], [6.56, 3.08, 3.47], [9.55, 2.28, 7.6], [6.09, 8.96, 5.41], [9.99, 9.07, 1.33], [3.96, 3.22, 1.48], [6.12, 2.08, 1.09], [0.94, 1.41, 0.32], [9.2, 8.53, 9.59], [6.65, 6.85, 4.17], [1.75, 4.47, 0.52], [1.51, 2.78, 8.18], [9.93, 3.09, 10.16], [4.6, 1.88, 9.21], [0.11, 10.69, 7.27], [1.77, 9.11, 0.93], [6.22, 7.79, 9.83], [8.59, 7.78, 7.0], [1.19, 2.96, 2.72], [9.92, 0.4, 3.86], [1.72, 0.88, 4.9], [3.02, 3.58, 4.43], [0.63, 7.0, 10.09], [10.24, 4.91, 7.71], [1.63, 9.15, 3.51], [3.27, 6.88, 0.48], [6.37, 10.11, 7.79], [7.47, 5.2, 1.73], [9.09, 3.03, 2.27], [3.88, 6.71, 5.26], [4.71, 5.46, 2.7], [6.39, 2.12, 6.18], [5.19, 6.37, 7.63], [8.38, 0.67, 1.27]], "Sn": [[1.78, 9.54, 7.68], [8.48, 7.21, 5.04], [5.77, 4.07, 1.61], [10.34, 9.25, 3.36], [8.16, 1.5, 3.1], [10.07, 1.22, 5.87], [7.4, 3.8, 5.35], [8.39, 9.67, 7.98], [0.14, 3.39, 1.11], [8.2, 9.6, 0.38], [3.15, 10.38, 4.32], [8.81, 3.88, 8.71], [2.8, 7.94, 2.15], [6.47, 0.12, 5.81], [7.28, 6.46, 0.13], [4.54, 6.78, 9.51]]}}, "density": {"method": "The volume that VASP's r²SCAN+rVV10 gave after the learned potential's quench.", "known_error": "It was 4% from the measured density (root mean square) in 45 oxide glasses and dense films.", "g_per_cm3": 5.77}, "thermal_conductivity": {"method": "Calculated by the harmonic theory of Allen and Feldman, in r²SCAN+rVV10 without spin, by our plane-wave PAW DFT code. That relaxed the cell's atoms again at its volume, to 0.003 eV/Å, and found its force constants by perturbation theory, at 500 eV and Γ. They were interpolated to 4×4×4 wavevectors, with the long-ranged forces of the Born charges. A mode's diffusivity sums its couplings to the others by the heat flux, and we gave that sum's delta function a Gaussian's standard deviation of 1.2 meV, which is four spacings of the lower half of the modes. The modes have Bose–Einstein statistics, and the structure is frozen at every temperature. Anharmonicity, the long free paths of sound waves, any electrons' heat and a film's interfaces are left out.", "known_error": "It usually reads low, and it failed its check on films. For about 55 bulk oxide glasses at room temperature, it gave a median 0.8 of the measured value, and 0.65 to 1.1 for eight in ten. About a quarter of those were measured as diffusivities, which we multiplied by our own heat capacities. For 19 oxide and nitride films the median was 0.8 too, but that range was 0.5 to 1.6, and it predicted the changes between one laboratory's films no better than assuming none. In–Zn and In–Ga–Zn oxides read 0.45 to 0.75, and no oxide of Hf or Zr could be checked. Other temperatures are nearly unchecked, and the cold values can be much lower still, as Si₃N₄'s was at 100 K.", "at_300_k_w_per_m_k": 0.788, "along_x_y_and_z_at_300_k_w_per_m_k": [0.799, 0.763, 0.803], "by_temperature_w_per_m_k": {"100 K": 0.406, "150 K": 0.554, "200 K": 0.66, "250 K": 0.735, "300 K": 0.788, "400 K": 0.855, "500 K": 0.892, "600 K": 0.914}}, "dielectric_response": {"method": "Perturbation theory in r²SCAN+rVV10 by our DFT code, on a shifted 2×2×2 mesh, with the ions' part from the harmonic modes at Γ. One soft mode can dominate that part in a cell.", "known_error": "These weren't themselves checked against measurements. In 356 oxide cells both constants were a median 2% above those of a method in VASP, whose static constant erred by about 25% against measured oxides. That one was 1.6 to 1.8 times too high for five of nine films with much La or Zr, and only 0.4 to 0.6 of the four highest measured constants, those of Nb₂O₅, SrTa₂O₆, LaLuO₃ and a bismuth borate.", "electronic_dielectric_constant": 3.88, "static_dielectric_constant": 12.0, "mean_born_charges_e": {"Al": 2.79, "In": 3.31, "O": -2.02, "Sn": 4.01}}, "run_times": ["r²SCAN+rVV10 relaxation, perturbation theory with a field and Allen–Feldman sums in our DFT code (98 atoms): 580 s on 16 vCPUs (AMD EPYC)."]}